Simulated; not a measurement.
{"formula": "ZrNbGe", "space_group": "P4/nmm", "property": "Bader charges", "method": {"name": "r²SCAN, with Bader's analysis of the density", "program": "our DFT code", "known_error": "In our tests on over 100 crystals, our DFT code's and VASP's mean charges of an element differed by 0.01 e in the median, and by about 0.3 e at most, in perchlorates, where our DFT code's match a calculation with all the electrons."}, "notes": ["A Bader charge is not an oxidation state: in a salt it's usually smaller, and in an alloy it also counts how the atoms share the space.", "Our own script averages the atoms' charges, and gives any maximum of the density on a bond between two like atoms of a non-metal or metalloid to those atoms.", "Electrons between the atoms, as in an electride, count as an atom's unless the density has a maximum there."], "structure": {"origin_choice": 2, "cell": {"a": 3.85, "c": 7.568}, "sites": [["Zr", "2c", 0.25, 0.25, 0.3629], ["Nb", "2a", 0.75, 0.25, 0], ["Ge", "2c", 0.25, 0.25, 0.7372]], "relaxed_in": "r²SCAN", "starting_structure": "a calculated one from the Alexandria database"}, "values": {"mean_charges_e": {"Zr": 1.32, "Nb": 0.41, "Ge": -1.73}, "mean_basin_volumes_Å3": {"Zr": 16.3, "Nb": 16.6, "Ge": 23.1}}, "ground_state": {"method": "r²SCAN", "program": "our DFT code", "energy_above_hull_meV_per_atom": 12, "magnetic_order": "none"}, "notes_on_the_results": {"notes": ["The remaining notes are on the crystal's structure and ground state.", "The crystal lies 12 meV per atom above another structure of this formula, one built by analogy with a form of ZrVGe, in space group I4/mmm."]}, "run_times": {"this_property": ["Our DFT code, r²SCAN single point with Bader charges (6 atoms, 810 k-points): 33 s on 4 vCPUs (Intel Xeon)."]}}